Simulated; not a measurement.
{"material": "amorphous SiO₂/largely crystalline HfO₂ with an oxide layer of 50% Ca and 50% La, at 3.6×10¹⁴ cations/cm²", "family": "thinner and thicker dipole layers between amorphous silica and largely crystalline hafnia", "design": {"dopant": "Ca", "codopant": "La", "share": 50, "cations": 4}, "added_cations_1e14_per_cm2": {"Ca": 1.81, "La": 1.81}, "method": "Learned potentials made this structure. NEP89 quenched the two films, and PET-MAD relaxed them, and then, with every mass set to 25 u, melted the middle of the stack at 5000 K, held it at 3200 K for 4.5 ps, cooled it to 1400 K in 9 ps and then to 100 K, and relaxed it. r²SCAN at 500 eV (PAW, Γ point, dipole correction) then relaxed it for up to 12 steps, towards 0.12 eV/Å. Atoms tagged 0 stayed where the potentials put them, and those tagged 2 moved as one body. The undoped stacks' and crystalline oxides' values were calculated beforehand in the DFT code, with the same PAW files. A threshold shift is the vacuum step of a blank, which is the same stack with a layer of HfO₂, less this stack's. The blank's layer has as many cations as this one. What HSE06 adds to the blank is taken from a blank with eight. No cell was tested for whether bonds still join the silica to the hafnia.", "check_against_measurements": "At this dose the method failed its check. With La, Al and Y, mean shifts from the blank were 0.165 V off, where predicting no shift gives 0.166, though the three came out in the measured order. From the stack with no layer, which wasn't the check's zero, they were 0.05 V off. The measured values were interpolated or scaled from other doses, and the other elements and quantities are unchecked at this one. No measured shift was compared for Ca. Measured with La alone, in other stacks: −55 mV for each 10¹⁴/cm² (Suarez-Segovia et al., IEEE Electron Device Letters), and −0.35 V from a cap of unknown dose (Sato et al., VLSI Symposium 2008).", "limits": "There is no silicon channel, gate metal or fixed charge, and the layer was put at the interface by hand. The potentials have no explicit long-range electrostatics. PET-MAD's energies favour large dipoles more than r²SCAN's do, so it probably exaggerates differences between layers. The slab's free faces can set its gap. The melt's height is fixed by an assumed volume for each oxide, which the added thickness mostly repeats.", "note": "This is one small glass. Its step scatters from glass to glass by 0.6 to 1.2 V, depending on the layer, so only the mean of many is a prediction. A state's shares are as the DFT code divides it among the atoms, and another division would give other shares.", "zero_of_the_shifts": "The blank only adds HfO₂ to HfO₂, which should shift nothing, yet its vacuum step lies 0.21 ± 0.05 V from that of the stack with no layer, for an unknown cause. So the zero of these shifts is unsure by about that much, and those from the blank were mostly more negative than the measured ones.", "threshold_shift_of_all_cells_V": {"mean": -0.35, "standard_error": 0.078, "cells": 127, "mean_from_the_stack_with_no_layer": -0.136}, "r2SCAN": {"vacuum_step_hafnia_less_silica_eV": -1.563, "slab_gap_eV": 3.454, "highest_filled_state_shares": {"O": 0.95, "Si": 0.04, "Hf": 0.0, "La": 0.0, "Ca": 0.01}, "lowest_empty_state_shares": {"O": 0.4, "Si": 0.0, "Hf": 0.6, "La": 0.0, "Ca": 0.0}, "threshold_shift_V": -0.143, "largest_force_left_eV_per_angstrom": 0.057, "dopants": {"Ca": {"effective_coordination_number": 3.64, "oxygen_bond_angstrom": 2.296, "share_of_its_oxygens_on_Si": 0.88, "share_of_its_oxygens_on_Hf": 0.25}, "La": {"effective_coordination_number": 6.8, "oxygen_bond_angstrom": 2.521, "share_of_its_oxygens_on_Si": 0.69, "share_of_its_oxygens_on_Hf": 0.69}}, "Si_O_Si_bridges": 40, "oxygens_on_one_Si": 16, "O_O_bonds": 0}, "structure_from_the_learned_potentials": {"cell_angstrom": [10.5, 10.5, 28.0], "elements": "O O O O O Si Si O Si Si Si Si O O O O O O Si O O O Si O Si Si O Si Si O O O O O O Si O O O O Si O O O O Si Si Si O O O Si Si Si O O O O O O O Si O O O Si O O Si Si O O Hf Hf O Hf Hf O Hf O O O O O Hf O O O O Hf O O Hf Hf Hf Hf Hf O Hf O O Hf Hf O O O O O O O O Hf O O Hf O Hf O O O O O Hf O O Hf O O O O O Hf O O O O Hf O Hf O O O Hf O O La Ca O O La O Ca O", "tags": "111000101010110100111100010011000101110011101011010100111101110001110000212121122211121111122121111122212111222222222221211111122122211121121222111111111", "positions_angstrom": [[8.284, 1.415, 11.615], [0.466, 8.631, 8.641], [7.479, 9.495, 12.183], [3.056, 2.138, 5.427], [9.836, 2.84, 7.72], [6.588, 8.017, 8.676], [0.006, 8.231, 15.225], [6.633, 6.939, 7.472], [2.073, 8.214, 9.041], [5.746, 5.693, 6.984], [6.459, 5.001, 14.543], [9.728, 3.36, 6.165], [9.437, 9.578, 10.497], [5.214, 8.282, 12.587], [7.892, 8.933, 8.522], [1.521, 0.617, 14.573], [4.562, 0.267, 6.594], [6.863, 2.815, 7.66], [10.438, 6.478, 12.944], [9.638, 1.738, 14.491], [5.266, 2.077, 12.525], [6.296, 7.863, 10.312], [1.737, 2.535, 6.26], [1.404, 1.349, 7.337], [3.181, 6.99, 6.84], [1.083, 5.704, 10.231], [0.522, 5.616, 8.669], [4.098, 9.515, 7.461], [8.843, 10.46, 11.729], [6.346, 5.42, 13.017], [2.936, 9.624, 8.612], [5.341, 8.984, 8.35], [10.031, 4.957, 6.29], [4.019, 4.096, 16.887], [1.696, 6.51, 6.438], [0.35, 1.159, 13.53], [1.923, 7.196, 10.351], [3.148, 1.868, 10.846], [3.284, 7.019, 8.474], [5.412, 4.876, 8.346], [6.001, 9.152, 11.466], [0.682, 1.85, 9.784], [8.919, 6.888, 13.056], [1.871, 3.975, 7.029], [5.573, 3.636, 14.853], [6.883, 3.196, 6.065], [2.203, 5.156, 14.196], [4.113, 3.221, 15.442], [3.531, 8.483, 6.338], [9.602, 6.952, 15.639], [0.426, 2.668, 5.305], [1.654, 2.529, 10.926], [5.512, 3.273, 8.46], [0.095, 1.511, 8.292], [0.001, 6.095, 11.343], [0.702, 5.151, 13.571], [1.746, 4.218, 10.621], [2.072, 5.962, 15.605], [6.562, 4.777, 5.935], [5.265, 10.498, 10.876], [5.6, 9.163, 15.288], [9.452, 9.405, 8.917], [9.449, 0.382, 8.194], [4.343, 6.039, 6.26], [8.344, 2.953, 5.457], [4.787, 1.634, 11.103], [5.46, 2.659, 9.946], [0.995, 2.19, 12.395], [0.892, 5.282, 7.13], [4.426, 1.811, 6.218], [4.299, 2.592, 7.641], [5.72, 2.302, 5.37], [7.374, 1.828, 22.265], [0.17, 2.697, 18.336], [2.121, 0.684, 22.685], [0.526, 8.376, 18.558], [3.873, 1.834, 22.265], [5.556, 9.642, 18.938], [8.876, 0.673, 16.095], [2.118, 5.938, 22.693], [0.37, 3.088, 20.686], [9.121, 8.377, 22.634], [0.013, 6.491, 17.939], [1.066, 8.758, 16.406], [3.903, 2.895, 18.58], [5.625, 0.684, 22.688], [5.492, 4.327, 19.078], [5.773, 6.223, 15.435], [7.027, 1.232, 15.453], [7.284, 3.01, 18.603], [2.26, 1.89, 18.029], [0.368, 5.613, 20.878], [3.868, 7.088, 22.262], [2.11, 0.474, 16.481], [9.121, 9.745, 21.156], [5.672, 5.785, 17.523], [7.278, 8.486, 18.571], [9.119, 4.12, 19.026], [9.013, 5.392, 16.79], [7.604, 6.826, 17.457], [9.118, 5.936, 22.695], [0.37, 1.83, 22.266], [5.622, 9.749, 21.16], [0.237, 0.9, 17.109], [5.62, 5.94, 22.692], [3.87, 6.842, 17.142], [9.192, 9.167, 19.022], [5.597, 7.181, 18.91], [7.373, 0.362, 20.867], [5.62, 3.126, 22.64], [9.121, 3.122, 22.648], [2.12, 9.751, 21.156], [2.117, 8.379, 22.628], [0.37, 8.339, 20.676], [7.371, 7.085, 22.265], [0.37, 0.366, 20.87], [9.12, 4.495, 21.173], [7.38, 3.085, 20.686], [5.617, 8.38, 22.634], [2.087, 9.63, 19.012], [3.871, 8.34, 20.676], [2.211, 4.259, 19.008], [1.857, 5.653, 17.581], [0.275, 4.104, 16.972], [3.67, 9.697, 16.9], [5.669, 0.206, 16.539], [3.27, 6.029, 13.336], [7.375, 8.334, 20.678], [3.87, 5.612, 20.879], [5.604, 1.827, 18.16], [3.874, 0.366, 20.872], [5.62, 4.5, 21.17], [2.122, 3.125, 22.64], [8.022, 4.876, 14.978], [8.738, 1.886, 17.856], [7.194, 4.362, 17.213], [0.369, 7.087, 22.262], [7.464, 9.89, 17.136], [3.844, 8.363, 18.558], [9.119, 0.679, 22.686], [2.174, 7.14, 18.903], [7.372, 5.612, 20.879], [2.118, 4.498, 21.169], [3.872, 3.088, 20.683], [3.989, 1.644, 15.882], [3.755, 7.828, 14.894], [4.827, 6.179, 11.694], [2.844, 3.678, 14.535], [0.738, 7.758, 13.806], [7.44, 7.92, 14.249], [9.363, 9.409, 15.138], [7.278, 2.33, 13.347], [10.144, 10.41, 12.732]]}, "structure_after_r2SCAN": {"cell_angstrom": [10.5, 10.5, 28.0], "elements": "O O O O O Si Si O Si Si Si Si O O O O O O Si O O O Si O Si Si O Si Si O O O O O O Si O O O O Si O O O O Si Si Si O O O Si Si Si O O O O O O O Si O O O Si O O Si Si O O Hf Hf O Hf Hf O Hf O O O O O Hf O O O O Hf O O Hf Hf Hf Hf Hf O Hf O O Hf Hf O O O O O O O O Hf O O Hf O Hf O O O O O Hf O O Hf O O O O O Hf O O O O Hf O Hf O O O Hf O O La Ca O O La O Ca O", "tags": "111000101010110100111100010011000101110011101011010100111101110001110000212121122211121111122121111122212111222222222221211111122122211121121222111111111", "positions_angstrom": [[8.089, 1.525, 11.36], [0.455, 8.64, 8.678], [7.26, 9.649, 12.077], [3.056, 2.138, 5.427], [9.836, 2.84, 7.72], [6.588, 8.017, 8.676], [-0.322, 8.474, 14.924], [6.633, 6.939, 7.472], [2.062, 8.234, 9.036], [5.746, 5.693, 6.984], [6.017, 5.184, 14.156], [9.728, 3.36, 6.165], [9.344, 9.616, 10.498], [4.948, 8.362, 12.396], [7.892, 8.933, 8.522], [1.211, 0.814, 14.463], [4.562, 0.267, 6.594], [6.863, 2.815, 7.66], [10.058, 6.736, 12.675], [9.345, 2.008, 14.289], [5.101, 1.968, 12.508], [6.23, 7.892, 10.286], [1.737, 2.535, 6.26], [1.404, 1.349, 7.337], [3.181, 6.99, 6.84], [0.995, 5.801, 10.222], [0.522, 5.616, 8.669], [4.098, 9.515, 7.461], [8.634, 10.58, 11.609], [5.921, 5.285, 12.582], [2.936, 9.624, 8.612], [5.341, 8.984, 8.35], [10.031, 4.957, 6.29], [3.568, 4.412, 16.553], [1.696, 6.51, 6.438], [0.084, 1.377, 13.412], [1.95, 7.221, 10.355], [3.034, 1.989, 10.808], [3.284, 7.019, 8.474], [5.412, 4.876, 8.346], [5.828, 9.225, 11.343], [0.627, 1.905, 9.772], [8.539, 7.143, 12.724], [1.871, 3.975, 7.029], [5.173, 3.849, 14.625], [6.883, 3.196, 6.065], [1.807, 5.402, 13.872], [3.69, 3.488, 15.146], [3.531, 8.483, 6.338], [9.3, 7.161, 15.288], [0.426, 2.668, 5.305], [1.55, 2.647, 10.9], [5.512, 3.273, 8.46], [0.095, 1.511, 8.292], [-0.224, 6.351, 11.089], [0.28, 5.384, 13.314], [1.633, 4.336, 10.668], [1.695, 6.232, 15.262], [6.562, 4.777, 5.935], [5.064, 10.533, 10.712], [5.241, 9.472, 14.889], [9.431, 9.415, 8.928], [9.449, 0.382, 8.194], [4.343, 6.039, 6.26], [8.344, 2.953, 5.457], [4.654, 1.654, 11.046], [5.404, 2.686, 9.951], [0.813, 2.368, 12.324], [0.892, 5.282, 7.13], [4.426, 1.811, 6.218], [4.299, 2.592, 7.641], [5.72, 2.302, 5.37], [6.95, 2.136, 21.888], [-0.23, 2.996, 18.018], [1.697, 0.992, 22.307], [0.095, 8.647, 18.2], [3.449, 2.143, 21.888], [5.153, 9.909, 18.628], [8.507, 0.932, 15.842], [1.694, 6.246, 22.315], [-0.054, 3.396, 20.309], [8.697, 8.686, 22.257], [-0.426, 6.778, 17.621], [0.736, 8.967, 16.106], [3.508, 3.189, 18.217], [5.201, 0.992, 22.311], [5.069, 4.639, 18.699], [5.295, 6.449, 14.97], [6.714, 1.567, 15.135], [6.854, 3.302, 18.236], [1.829, 2.194, 17.777], [-0.056, 5.921, 20.501], [3.444, 7.396, 21.885], [1.725, 0.663, 16.377], [8.697, 10.054, 20.778], [5.247, 6.07, 17.109], [6.85, 8.771, 18.198], [8.697, 4.46, 18.654], [8.618, 5.655, 16.472], [7.157, 7.176, 16.942], [8.694, 6.244, 22.318], [-0.054, 2.139, 21.888], [5.198, 10.057, 20.782], [-0.183, 1.099, 16.925], [5.196, 6.248, 22.314], [3.469, 7.132, 16.774], [8.76, 9.445, 18.647], [5.208, 7.444, 18.522], [6.949, 0.671, 20.49], [5.196, 3.434, 22.262], [8.698, 3.431, 22.27], [1.696, 10.06, 20.779], [1.693, 8.687, 22.251], [-0.054, 8.647, 20.298], [6.947, 7.393, 21.887], [-0.054, 0.674, 20.492], [8.696, 4.803, 20.796], [6.956, 3.394, 20.309], [5.193, 8.688, 22.257], [1.672, 9.951, 18.574], [3.447, 8.648, 20.299], [1.793, 4.57, 18.657], [1.449, 5.949, 17.229], [-0.115, 4.383, 16.627], [3.353, 9.938, 16.559], [5.288, 0.529, 16.086], [2.86, 6.253, 12.983], [6.951, 8.643, 20.301], [3.446, 5.92, 20.502], [5.207, 2.121, 17.83], [3.45, 0.674, 20.495], [5.197, 4.808, 20.793], [1.698, 3.434, 22.262], [7.58, 5.227, 14.637], [8.341, 2.216, 17.522], [6.79, 4.667, 16.864], [-0.055, 7.395, 21.884], [7.03, 10.189, 16.79], [3.453, 8.628, 18.185], [8.695, 0.987, 22.308], [1.76, 7.439, 18.55], [6.948, 5.92, 20.501], [1.694, 4.807, 20.791], [3.448, 3.396, 20.306], [3.569, 1.94, 15.661], [3.372, 8.118, 14.473], [4.47, 6.328, 11.355], [2.446, 3.924, 14.205], [0.389, 8.022, 13.494], [7.142, 8.084, 14.169], [9.017, 9.635, 14.936], [7.104, 2.644, 13.005], [9.904, 10.616, 12.642]]}, "run_times": ["melt and quench of 2 cells with the learned potential PET-MAD, 64 runs (153 atoms): 2,078 to 5,791 s each on 4 vCPUs (AMD EPYC, Intel Xeon).", "r²SCAN relaxation, 127 runs (153 atoms): 92 to 796 s each on 16 vCPUs (AMD EPYC, Intel Xeon).", "HSE06 single point, 4 runs (153 atoms): 467 to 1,190 s each on 16 vCPUs (AMD EPYC, Intel Xeon)."]}